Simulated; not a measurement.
{"formula": "Cr2ZnC", "space_group": "P6_3/mmc", "property": "magnetic moments under pressure", "method": {"name": "r²SCAN, from cells of slightly less and more volume with the shape and atoms relaxed, at 0 K", "program": "dft", "known_error": "In our tests of r²SCAN on three strongly magnetic metals, the net moment's fall with pressure was within 12% of the measured one in two of them, but three times too small in YFe₂, and in 29 crystals whose d ln m/d ln V was 1 or more, another meta-GGA found no magnetic order in half, and typically differed by a factor of two in the rest."}, "notes": ["r²SCAN can give V, Cr or Mn moments that are too large, or that the real metal lacks, and may then make it far too soft. In one test, on ten metals in which a third or more of the atoms were of those elements and had at least 1 μB, three bulk moduli were 24 to 43% below the measured ones, and the rest within 18%.", "The remaining notes are on the crystal's structure and ground state.", "r²SCAN puts the magnetic metals Cr, Fe and Co too low in energy beside many of their compounds, so one that has been made can seem unstable, most of all where that element is among its competing phases.", "r²SCAN can give a metal moments that are too large, or that the real one lacks, and can choose the wrong order."], "caution": "The crystal's structure or ground state is in some doubt; see the notes after the results.", "values": {"log_moment_slope_with_log_volume": 2.02, "hydrostatic_bulk_modulus_GPa": 147}, "structure": {"cell": {"a": 2.847, "c": 12.877}, "sites": [["Cr", "4f", "1/3", "2/3", 0.5851], ["Zn", "2c", "1/3", "2/3", 0.25], ["C", "2a", 0, 0, 0]], "relaxed_in": "r²SCAN", "starting_structure": "a calculated one from the Open Quantum Materials Database"}, "ground_state": {"method": "r²SCAN", "program": "dft", "energy_above_hull_meV_per_atom": 73, "magnetic_order": "antiferromagnetic"}, "notes_on_the_results": {"notes": ["With 2% less and more volume (steps of 0.02 in ln V), and the shape and atoms relaxed, in the same magnetic order, the pressure changes by +3.11 and −2.79 GPa, which is a bulk modulus of 147 GPa. Each 1% of volume changes a by 0.33% and c by 0.34%.", "The integral of the spin density's size, which is 0.98 μB per atom, changes by −4.07% when squeezed and by +4.00% when stretched, so d ln m/d ln V is 2.02.", "The remaining notes are on the crystal's structure and ground state.", "In its magnetic order, a distortion strains the crystal by up to 0.5% and shifts atoms by up to 0.05 Å, which is averaged out in the structure that is given."]}, "run_times": {"this_property": ["r²SCAN relaxation in a fixed cell, 6 runs (16 atoms, 504 k-points, spin-polarised): from 31 s (1 step) to 58 s (4 steps) on 16 vCPUs (Intel Xeon), summing to 4.3 min."]}}